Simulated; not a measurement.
{"formula": "PbO2", "space_group": "P4_2/mnm", "property": "vacancy", "of": {"defect": "O vacancy", "charge": 0}, "method": {"name": "r²SCAN supercell, relaxed in a fixed cell", "program": "dft", "known_error": "In 25 pure metals the vacancy's energy was 0.3 eV from the measured one on average and up to 1.1 eV off, and O's in twelve oxides 0.8 eV and up to 1.9; no alloy or metallic compound was checked, and of magnetic compounds only two oxides, whose O vacancies were 0.3 and 0.9 eV too high."}, "notes": ["The values leave out spin–orbit coupling."], "caution": "The crystal's structure or ground state is in some doubt; see the notes after the results.", "values": {"formation_energy_with_its_atom_put_in_its_element_eV": null, "element_as": null, "change_of_net_moment_muB": null}, "structure": {"cell": {"a": 4.985, "c": 3.405}, "sites": [["Pb", "2a", 0, 0, 0], ["O", "4f", 0.3073, 0.3073, 0]], "relaxed_in": "r²SCAN", "starting_structure": "a measured one from the Crystallography Open Database"}, "ground_state": {"method": "r²SCAN", "program": "dft", "energy_above_hull_meV_per_atom": 0, "magnetic_order": "none"}, "notes_on_the_results": {"notes": ["Its energy isn't settled. The electrons or holes that it frees crowd the bands of so small a supercell, which can make its energy far too high. In a supercell of 48 atoms that repeats every 9.8 Å, the calculation gave 1.13 eV for the vacancy, against O₂ molecules. A lone vacancy's energy in this crystal may be very different, so nothing here counts as a value. A learned potential (PET-OMat) gave DFT its first guess.", "The remaining notes are on the crystal's structure and ground state.", "The ground state's bands, in r²SCAN, touch or overlap only slightly, and that functional can close a real gap."]}, "run_times": {"this_property": ["The learned potential PET-OMat, relaxations of a supercell with a vacancy (47 atoms, 1 defect position): 33 s on 16 vCPUs (AMD EPYC).", "r²SCAN relaxation in a fixed cell, 2 runs (3×3×3 k-mesh, 4 steps): 83 s (48 atoms) and 2.0 min (47 atoms) on 16 vCPUs (AMD EPYC).", "r²SCAN single point, 2 runs (6 atoms): 4 s (216 k-points) and 13 s (1,536 k-points) on 4 vCPUs (Intel Xeon).", "r²SCAN single point, 2 runs (47 atoms): 31 s (3×3×3 k-mesh) and 74 s (192 k-points) on 16 vCPUs.", "Together these used 93 vCPU-minutes.", "Its runs, timed or not, include those on the perfect crystal, but not any shared ones behind its element's energy."]}}